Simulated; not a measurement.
{"formula": "Y2NiPd3Ga4", "space_group": "P-4m2", "property": "electric field gradients and quadrupole couplings", "method": {"name": "r²SCAN", "program": "our DFT code", "known_error": "In our tests on 74 crystals, none a known magnet or with a U, 83 quadrupole couplings lay typically 10% from the measured ones, but small ones can be far off, and in four salts with nearly degenerate d orbitals Fe's Mössbauer splittings were mostly 1.6 to 3 times too large."}, "notes": ["The gradients are for atoms at rest. Vzz is the tensor's principal value of largest size. A coupling is the size of eQVzz/h, for the isotope's tabulated quadrupole moment Q (Stone, IAEA, INDC(NDS)-0833, 2021). A site's number counts its element's sites in the structure's order.", "The gradient at Ni is less sure than the known error says. In our repeats of gradients over 0.3 × 10²¹ V/m² that passed our other checks, our DFT code's and VASP's sizes differed by over a quarter at 17 of 48 sites of Ni and 12 of 44 of Ir, against 4% of all others.", "The gradients are those of the magnetic state, whose order, uneven filling of the orbitals or slight distortion can give a site a gradient or an asymmetry that the structure's symmetry forbids. Where it makes a site's atoms differ, the largest is given. An NQR line leaves out the hyperfine field of that order, which would split it."], "caution": "Some of these results are doubtful; see the notes after them.", "values": {"sites": {"Y": {"Vzz_1e21_V_per_m2": 3.54, "asymmetry": 0.05}, "Ni": {"Vzz_1e21_V_per_m2": -1.17, "asymmetry": 0.0, "isotope": "61Ni", "quadrupole_coupling_size_MHz": 4.6, "highest_NQR_line_MHz": 2.3}, "Pd1": {"Vzz_1e21_V_per_m2": 1.1, "asymmetry": 0.0, "isotope": "105Pd", "quadrupole_coupling_size_MHz": 17.6, "highest_NQR_line_MHz": 5.27}, "Pd2": {"Vzz_1e21_V_per_m2": -1.64, "asymmetry": 0.06, "isotope": "105Pd", "quadrupole_coupling_size_MHz": 26.2, "highest_NQR_line_MHz": 7.85}, "Ga1": {"Vzz_1e21_V_per_m2": -4.34, "asymmetry": 0.0, "Vzz_axis": "along c", "isotope": "69Ga", "quadrupole_coupling_size_MHz": 17.9, "highest_NQR_line_MHz": 8.97}, "Ga2": {"Vzz_1e21_V_per_m2": -4.42, "asymmetry": 0.0, "Vzz_axis": "along c", "isotope": "69Ga", "quadrupole_coupling_size_MHz": 18.3, "highest_NQR_line_MHz": 9.14}, "Ga3": {"Vzz_1e21_V_per_m2": -1.98, "asymmetry": 0.37, "Vzz_axis": "along c (towards a neighbouring Pd)", "isotope": "69Ga", "quadrupole_coupling_size_MHz": 8.17, "highest_NQR_line_MHz": 4.18}}}, "structure": {"cell": {"a": 4.089, "c": 10.65}, "sites": [["Y", "2g", 0, 0.5, 0.2456], ["Ni", "1a", 0, 0, 0], ["Pd", "1b", 0.5, 0.5, 0], ["Pd", "2g", 0, 0.5, 0.642], ["Ga", "1c", 0.5, 0.5, 0.5], ["Ga", "1d", 0, 0, 0.5], ["Ga", "2g", 0, 0.5, 0.8741]], "relaxed_in": "r²SCAN", "starting_structure": "a calculated one from the Alexandria database"}, "ground_state": {"method": "r²SCAN", "program": "our DFT code", "energy_above_hull_meV_per_atom": 39, "magnetic_order": "antiferromagnetic", "kind_of_order_is_decided_in_this_method": false}, "notes_on_the_results": {"notes": ["By Löwdin's projections, Ga1's p orbital along the axis of Vzz holds 0.89 electrons, and the two across it 0.71 each on average; Ga2's p orbital along the axis of Vzz holds 0.89 electrons, and the two across it 0.70 each on average; Ga3's p orbital along the axis of Vzz holds 0.85 electrons, and the two across it 0.85 each on average. These counts move charge from anions to cations, so they compare only between sites with like neighbours, and to about 0.03 electron. In our tests an imbalance of under 0.2 electron followed the gradient poorly.", "The gradient at Pd1 and Pd2 is what is left of large parts that cancel. In our repeats of gradients over 0.3 × 10²¹ V/m² that passed our other checks, our DFT code's and VASP's sizes differed by over a quarter at 3 of 36 sites of Pd and 12 of 55 of Pt.", "At Y, Ni, Pd1 and Pd2, a coarser mesh of k-points may change the gradient by up to a quarter, or by 0.04 × 10²¹ V/m² where it is small.", "The remaining notes are on the crystal's structure and ground state.", "The magnetic order is undecided, since the lowest states are too close to rank with confidence. DFT often gives a metal weak moments that the real one lacks, so this one's may not be real."]}, "run_times": {"this_property": ["Our DFT code, r²SCAN single point with electric field gradients, 2 runs (40 atoms, spin-polarised): 3.2 min (98 k-points) and 4.4 min (162 k-points) on 16 vCPUs (AMD EPYC).", "Our DFT code, r²SCAN single point (40 atoms, 144 k-points, spin-polarised): 4.5 min on 16 vCPUs (AMD EPYC).", "Together these used 3.2 vCPU-hours."]}}